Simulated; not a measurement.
{"formula": "K3TaCl2F6", "space_group": "P-3m1", "property": "spin–orbit splittings at the band edges", "method": {"name": "r²SCAN with spin–orbit coupling", "program": "dft", "known_error": "In our tests on 11 semiconductors with no atom heavier than tellurium, r²SCAN's split-off energies were typically 5% under the measured ones (in Carrier and Wei, arXiv:cond-mat/0403409), while its gaps are usually too narrow, and its spin splittings have had only one test against measurement (Sakano et al., arXiv:1205.3005)."}, "notes": ["The bands, and so the gap, were made self-consistent with spin–orbit coupling, with no atom moved.", "The crystal has an inversion, which with time reversal keeps every level twofold, so no band's spins are split.", "The remaining notes are on the crystal's structure and ground state.", "The gap of a halide in r²SCAN is typically 25 to 35% too narrow, by our tests.", "With spin–orbit coupling a gap in r²SCAN is usually too narrow, so it needn't be nearer the real one than the gap without."], "caution": "Some of these results are doubtful; see the notes after them.", "values": {"r²SCAN_gap_without_the_coupling_eV": 4.31, "r²SCAN_gap_with_the_coupling_eV": 4.16, "valence_top_at": "Γ", "conduction_bottom_at": "Γ", "valence_spin_splitting_meV": 0, "valence_spin_splitting_coefficient_α_eV_Å": 0, "conduction_split_off_energy_eV": 0.47, "conduction_spin_splitting_meV": 0, "conduction_spin_splitting_coefficient_α_eV_Å": 0}, "structure": {"cell": {"a": 7.927, "c": 4.422}, "sites": [["K", "3e", 0.5, 0, 0], ["Ta", "1b", 0, 0, 0.5], ["Cl", "2d", "1/3", "2/3", 0.4714], ["F", "6i", 0.1144, 0.8856, 0.7452]], "relaxed_in": "r²SCAN", "starting_structure": "a calculated one from the Alexandria database"}, "ground_state": {"method": "r²SCAN", "program": "dft", "energy_above_hull_meV_per_atom": 31, "magnetic_order": "none"}, "notes_on_the_results": {"notes": ["Without the coupling, the valence edge at Γ has three levels within 100 meV. With it, the second pair of levels there lies 43 meV lower than the first, and the third 167 meV lower. The closest fit to one threefold level has a split-off energy of 112 meV. That doesn't count as a value, since without the coupling another level lies only 265 meV beyond them, and may be among those pairs.", "Without the coupling, the conduction edge at Γ has three levels within 142 meV. With it, the second pair of levels there lies 121 meV higher than the first, and the third 545 meV higher. That fits one threefold level which the crystal field has split, with a split-off energy of 471 meV, though the levels' orbitals weren't examined.", "The remaining notes are on the crystal's structure and ground state.", "The crystal's relaxation began in space group C2/m with 12 atoms in the primitive cell, and ended within 0.03 Å of the higher symmetry of space group P-3m1."]}, "run_times": {"this_property": ["r²SCAN+SOC single point with band energies (12 atoms, 36 k-points, with a search for the band edges over many further k-points): 6 s on 16 vCPUs (AMD EPYC)."]}}